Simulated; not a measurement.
{"formula": "FeAl3Si2", "space_group": "Pbcn", "property": "dilute substitutional solute", "of": {"solute": "As"}, "method": {"name": "r²SCAN supercell, relaxed in a fixed cell and corrected for its strain", "program": "dft", "known_error": "In pure non-magnetic metals, plain r²SCAN missed 22 measured heats of solution by 0.13 eV on average and up to 0.5, 32 changes of volume by 0.6 Å³ and up to 3.8, with transition metals' the worst, and 18 bindings with a vacancy by 0.07 eV and up to 0.2, and all three heats at saturation were 0.3 to 0.7 eV too high; no compound was checked."}, "notes": ["One atom of As took the place of one of Si or Al or Fe in a supercell of 96 atoms that repeats every 12.0 Å, and the atoms were relaxed in the fixed cell. Each of four unlike sites was calculated.", "An element's sites are numbered in the order in which the structure lists them.", "The remaining notes are on the crystal's structure and ground state.", "r²SCAN puts the magnetic metals Cr, Fe and Co too low in energy beside many of their compounds, so one that has been made can seem unstable, most of all where that element is among its competing phases."], "values": {"replaces": "Si", "heat_of_solution_from_its_element_eV": 0.0, "chemical_potential_of_the_replaced_atom_for_that_heat_from_its_element_eV": 0.0, "heat_of_solution_at_saturation_eV": 1.21, "change_of_volume_Å3_per_solute_atom": 3.0}, "structure": {"cell": {"a": 6.022, "b": 6.025, "c": 9.408}, "sites": [["Fe", "4c", 0, 0.0118, 0.25], ["Al", "4a", 0, 0, 0], ["Al", "8d", 0.1397, 0.3675, 0.1366], ["Si", "8d", 0.1636, 0.3275, 0.8451]], "relaxed_in": "r²SCAN", "starting_structure": "a calculated one from the Materials Project"}, "ground_state": {"method": "r²SCAN", "program": "dft", "energy_above_hull_meV_per_atom": 16, "magnetic_order": "none"}, "notes_on_the_results": {"notes": ["Its heat of solution on Si is 0.00 eV, counted from black As (space group Cmce, not its usual form). That is for the growth of the host that favours the solute most, with a chemical potential, counted from the element at 0 K, of 0.00 eV for Si, in equilibrium with elemental Si. The heat would be 0.62 eV on Al2, 1.23 eV on Al1 and 3.28 eV on Fe, in the growth that favours each. So those differences needn't be site preferences. The As prefers the site of Si to that of Al2 by 0.66 eV where the host is grown poorest in Si or Fe, and the site of Si to that of Al2 by 0.61 eV where it is poorest in Al. At saturation the heat on Si is 1.21 eV, with chemical potentials, counted from the elements at 0 K, of −1.21 eV for As and 0.00 eV for Si, in equilibrium with elemental Si, solid Fe₃Al₉Si (structure by analogy), solid AlAs from the Materials Project and solid FeSi₂ from the Materials Project. That heat depends on how stable solid Fe₃Al₉Si really is, for which only a predicted structure was used. The higher the heat at saturation, the less dissolves.", "With the As on Si, relaxing moves the nearest atoms: 2 Fe by 0.01 Å inwards; 6 Al by 0.04 Å outwards on average; 1 Si by 0.09 Å outwards. The As ends 0.15 Å off the site, and as nearest neighbours has 2 Fe at 2.48 to 2.51 Å, 6 Al at 2.58 to 2.79 Å and 1 Si at 2.83 Å. By the cell's stress and the host's bulk modulus, each atom of As would swell the crystal by 3.0 Å³, or 21% of a mean atom's volume. This state has no moments, and no run started with one on the solute.", "On Al2 the As would change the volume by +1.4 Å³, and has 2 Fe at 2.50 Å, 4 Si at 2.60 to 2.89 Å and 3 Al at 2.64 to 2.74 Å. On Al1 it would change the volume by +1.7 Å³, and has 2 Fe at 2.31 Å, 4 Al at 2.66 to 2.73 Å and 4 Si at 2.71 to 2.81 Å. On Fe it would change the volume by +17.8 Å³, and has 6 Al at 2.47 to 2.91 Å and 4 Si at 2.63 to 2.90 Å.", "No site between the atoms was calculated. Each cell was relaxed again after the As had been pushed 0.3 Å off its place, so that no symmetry could hold it. That gained no more than 0.02 eV. A lower form may still have been missed. Zero-point motion and the entropy of vibrations are left out."]}, "run_times": {"this_property": ["Choice of a supercell: 2 s on 16 vCPUs (AMD EPYC).", "r²SCAN single point (24 atoms, 500 k-points): 16 s on 16 vCPUs (AMD EPYC).", "r²SCAN single point, 10 runs: from 13 s (24 atoms, 500 k-points) to 4.9 min (96 atoms, 5×5×5 k-mesh) on 16 vCPUs (AMD EPYC), summing to 21 min.", "r²SCAN relaxation in a fixed cell, 12 runs (96 atoms, 16 k-points): from 40 s (5 steps) to 1.7 min (7 steps) on 16 vCPUs (AMD EPYC), summing to 13 min.", "Together these used 9.1 vCPU-hours.", "Its runs, timed or not, include those on the perfect crystal, but not any shared ones behind its elements' energies and its competing phases."]}}